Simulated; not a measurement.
{"formula": "RbBiZnF6", "space_group": "P-31c", "property": "spin–orbit splittings at the band edges", "method": {"name": "r²SCAN with spin–orbit coupling", "program": "dft", "known_error": "In our tests on 11 semiconductors with no atom heavier than tellurium, r²SCAN's split-off energies were typically 5% under the measured ones (in Carrier and Wei, arXiv:cond-mat/0403409), while its gaps are usually too narrow, and its spin splittings have had only one test against measurement (Sakano et al., arXiv:1205.3005)."}, "notes": ["The bands, and so the gap, were made self-consistent with spin–orbit coupling, with no atom moved.", "The crystal has an inversion, which with time reversal keeps every level twofold, so no band's spins are split.", "The remaining notes are on the crystal's structure and ground state.", "Without spin–orbit coupling, the gap in r²SCAN of a compound of Pb, Bi or Po can be far wider than the real one, as it is in PbTe and Bi₂Te₃.", "With spin–orbit coupling a gap in r²SCAN is usually too narrow, so it needn't be nearer the real one than the gap without."], "values": {"r²SCAN_gap_without_the_coupling_eV": 4.98, "r²SCAN_gap_with_the_coupling_eV": 4.39, "valence_top_at": "K", "conduction_bottom_at": "Γ", "valence_spin_splitting_meV": 0, "valence_spin_splitting_coefficient_α_eV_Å": 0, "conduction_spin_splitting_meV": 0, "conduction_spin_splitting_coefficient_α_eV_Å": 0}, "structure": {"cell": {"a": 5.834, "c": 11.673}, "sites": [["Rb", "2b", 0, 0, 0], ["Bi", "2c", "1/3", "2/3", 0.25], ["Zn", "2d", "2/3", "1/3", 0.25], ["F", "12i", 0.029, 0.3936, 0.6519]], "relaxed_in": "r²SCAN", "starting_structure": "a calculated one from the Alexandria database"}, "ground_state": {"method": "r²SCAN", "program": "dft", "energy_above_hull_meV_per_atom": 82, "magnetic_order": "none"}, "notes_on_the_results": {"notes": ["Without the coupling, neither edge is a threefold level that lies clear of the other bands, so no split-off energy is given."]}, "run_times": {"this_property": ["r²SCAN+SOC single point with band energies (18 atoms, 32 k-points, with a search for the band edges over many further k-points): 14 s on 16 vCPUs (Intel Xeon)."]}}